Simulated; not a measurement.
{"material": "amorphous Ho₀.₇Ti₀.₃O₁.₂N₀.₃ on GaN", "family": "amorphous insulators on GaN and silicon carbide", "design": {"channel": "GaN", "host": "Ho", "guest": "Ti", "share": 0.3, "nitrogen": 0.2}, "what": "one periodic stack of amorphous Ho₀.₇Ti₀.₃O₁.₂N₀.₃ and GaN(0001), with two interfaces", "formula": "Ga120Ho30Ti13H18N134O59", "method": "Quenched from the melt with the learned potential PET-MAD, and partly relaxed in r²SCAN (our DFT code) with the channel's inner planes held. The barriers use this stack's line-up, HSE06 edges for the channel, and dielectric-dependent PBE0 edges for the vibrating glass. The channel is two mirrored halves, whose backs are capped with hydrogen and face each other across a gap.", "check_against_measurements": {"summary": "Barriers for holes were compared with 18 photoemission values from three groups, mostly of simple oxides on GaN. A change of insulator within one group's values was 0.63 eV off, against 1.03 eV for predicting no change, but among the metal oxides alone it was hardly better than predicting no change. Barriers for electrons failed the same check (1.6 eV off, no better than no change), and oxynitrides, the interface's own dipole and the other properties are unchecked.", "properties": {"barrier for holes": {"bar": "missed, with an error in a change of 0.63 eV, where 0.5 was allowed and predicting no change gives 1.03", "least_change_taken_as_resolved": "0.65 eV"}}, "failed": {"barrier for electrons": "an error in a change of 1.63 eV, against a bar of 0.50 and 1.60 for predicting no change"}}, "known_limit": "Against 12 measured cases on GaN and SiC, ten of this method's conduction edges were within about 0.8 eV, as often high as low. MgO's was about 3 eV too low, and that of an oxide of Al and Ti 1.5 eV too high. So a change in the barrier for electrons between insulators was no better than predicting none. Where our DFT code holds a lanthanide's 4f shell in the core, it uses pslibrary's PAW files with an added f projector. That projector was set by agreement with VASP, so a repeat in VASP isn't wholly independent.", "caveats": ["The learned potential treated Ho as Y. DFT has Ho with its 4f shell in the core, so the edges leave out any 4f levels.", "By our own rule, a cell is partly crystallised if its cations' strongest Bragg peak is over half a perfect crystal's. Glassy ones have 0.15 to 0.4 of it, and some lie between.", "The hybrid's gaps of these glasses can miss those of real films by about 2 eV either way. Silica's is 9.9 eV against a measured 8.9 (Afanas'ev and Stesmans, 2000), and MgO's barriers on GaN are 2.3 eV for holes and 0.1 for electrons, against a measured 1.2 and 2.8 (Supardan and colleagues, 2019)."], "quench_ps": 13.8, "partly_crystallised": false, "strongest_bragg_peak_of_the_cations": 0.311, "barriers_ev": {"electrons": 0.699, "holes": 0.434}, "r2scan_gap_at_one_k_point_ev": 1.928, "largest_force_left_ev_angstrom": 0.184, "structure_from_learned_potential": {"lattice_angstrom": [[9.567, 5.524, 0.0], [-9.567, 5.524, 0.0], [0.0, 0.0, 46.87]], "sites_fractional": [["Ga", 0.0063, 0.4937, 0.5977], ["Ga", 0.1572, 0.823, 0.5985], ["Ga", 0.0035, 0.0025, 0.5987], ["Ga", 0.1651, 0.3282, 0.6], ["Ga", 0.3294, 0.661, 0.5993], ["Ga", 0.3379, 0.1698, 0.599], ["Ga", 0.4978, 0.4943, 0.5977], ["Ga", 0.6627, 0.8297, 0.5978], ["Ga", 0.4942, 0.9965, 0.5997], ["Ga", 0.6695, 0.3368, 0.6008], ["Ga", 0.8317, 0.6667, 0.5894], ["Ga", 0.8295, 0.1609, 0.5991], ["N", 0.167, 0.6623, 0.5839], ["N", 0.3256, 0.9952, 0.5859], ["N", 0.1697, 0.1671, 0.585], ["N", 0.3306, 0.4959, 0.5853], ["N", 0.4953, 0.8297, 0.5855], ["N", 0.5046, 0.3325, 0.584], ["N", 0.6632, 0.6632, 0.5835], ["N", 0.8324, 0.9952, 0.5848], ["N", 0.6632, 0.1662, 0.5859], ["N", 0.8391, 0.501, 0.5852], ["N", 0.9984, 0.8347, 0.5838], ["N", 0.998, 0.3246, 0.5847], ["Ga", 0.1673, 0.6662, 0.5429], ["Ga", 0.3328, 1.0, 0.5439], ["Ga", 0.1677, 0.1676, 0.5435], ["Ga", 0.3322, 0.4993, 0.5436], ["Ga", 0.4987, 0.833, 0.5436], ["Ga", 0.5007, 0.3328, 0.5431], ["Ga", 0.664, 0.6663, 0.5418], ["Ga", 0.8335, 0.9998, 0.5434], ["Ga", 0.666, 0.1665, 0.5441], ["Ga", 0.8337, 0.4973, 0.5425], ["Ga", 0.0023, 0.8361, 0.542], ["Ga", 1.0, 0.3313, 0.5433], ["N", 0.0, 0.5, 0.5296], ["N", 0.1667, 0.8333, 0.5296], ["N", 0.0, 0.0, 0.5296], ["N", 0.1667, 0.3333, 0.5296], ["N", 0.3333, 0.6667, 0.5296], ["N", 0.3333, 0.1667, 0.5296], ["N", 0.5, 0.5, 0.5296], ["N", 0.6667, 0.8333, 0.5296], ["N", 0.5, 0.0, 0.5296], ["N", 0.6667, 0.3333, 0.5296], ["N", 0.8333, 0.6667, 0.5296], ["N", 0.8333, 0.1667, 0.5296], ["Ga", 0.0, 0.5, 0.4878], ["Ga", 0.1667, 0.8333, 0.4878], ["Ga", 0.0, 0.0, 0.4878], ["Ga", 0.1667, 0.3333, 0.4878], ["Ga", 0.3333, 0.6667, 0.4878], ["Ga", 0.3333, 0.1667, 0.4878], ["Ga", 0.5, 0.5, 0.4878], ["Ga", 0.6667, 0.8333, 0.4878], ["Ga", 0.5, 0.0, 0.4878], ["Ga", 0.6667, 0.3333, 0.4878], ["Ga", 0.8333, 0.6667, 0.4878], ["Ga", 0.8333, 0.1667, 0.4878], ["N", 0.1667, 0.6667, 0.4741], ["N", 0.3333, 1.0, 0.4741], ["N", 0.1667, 0.1667, 0.4741], ["N", 0.3333, 0.5, 0.4741], ["N", 0.5, 0.8333, 0.4741], ["N", 0.5, 0.3333, 0.4741], ["N", 0.6667, 0.6667, 0.4741], ["N", 0.8333, 1.0, 0.4741], ["N", 0.6667, 0.1667, 0.4741], ["N", 0.8333, 0.5, 0.4741], ["N", 0.0, 0.8333, 0.4741], ["N", 1.0, 0.3333, 0.4741], ["Ga", 0.1667, 0.6667, 0.4324], ["Ga", 0.3333, 1.0, 0.4324], ["Ga", 0.1667, 0.1667, 0.4324], ["Ga", 0.3333, 0.5, 0.4324], ["Ga", 0.5, 0.8333, 0.4324], ["Ga", 0.5, 0.3333, 0.4324], ["Ga", 0.6667, 0.6667, 0.4324], ["Ga", 0.8333, 1.0, 0.4324], ["Ga", 0.6667, 0.1667, 0.4324], ["Ga", 0.8333, 0.5, 0.4324], ["Ga", 0.0, 0.8333, 0.4324], ["Ga", 1.0, 0.3333, 0.4324], ["N", 0.0, 0.5, 0.4187], ["N", 0.1667, 0.8333, 0.4187], ["N", 0.0, 0.0, 0.4187], ["N", 0.1667, 0.3333, 0.4187], ["N", 0.3333, 0.6667, 0.4187], ["N", 0.3333, 0.1667, 0.4187], ["N", 0.5, 0.5, 0.4187], ["N", 0.6667, 0.8333, 0.4187], ["N", 0.5, 0.0, 0.4187], ["N", 0.6667, 0.3333, 0.4187], ["N", 0.8333, 0.6667, 0.4187], ["N", 0.8333, 0.1667, 0.4187], ["Ga", 0.0, 0.5, 0.377], ["Ga", 0.1667, 0.8333, 0.377], ["Ga", 0.0, 0.0, 0.377], ["Ga", 0.1667, 0.3333, 0.377], ["Ga", 0.3333, 0.6667, 0.377], ["Ga", 0.3333, 0.1667, 0.377], ["Ga", 0.5, 0.5, 0.377], ["Ga", 0.6667, 0.8333, 0.377], ["Ga", 0.5, 0.0, 0.377], ["Ga", 0.6667, 0.3333, 0.377], ["Ga", 0.8333, 0.6667, 0.377], ["Ga", 0.8333, 0.1667, 0.377], ["N", 0.1667, 0.6667, 0.3633], ["N", 0.3333, 1.0, 0.3633], ["N", 0.1667, 0.1667, 0.3633], ["N", 0.3333, 0.5, 0.3633], ["N", 0.5, 0.8333, 0.3633], ["N", 0.5, 0.3333, 0.3633], ["N", 0.6667, 0.6667, 0.3633], ["N", 0.8333, 1.0, 0.3633], ["N", 0.6667, 0.1667, 0.3633], ["N", 0.8333, 0.5, 0.3633], ["N", 0.0, 0.8333, 0.3633], ["N", 1.0, 0.3333, 0.3633], ["H", 0.3333, 1.0, 0.3416], ["H", 0.1667, 0.1667, 0.3416], ["H", 0.3333, 0.5, 0.3416], ["H", 0.5, 0.8333, 0.3416], ["H", 0.6667, 0.6667, 0.3416], ["H", 0.6667, 0.1667, 0.3416], ["H", 0.8333, 0.5, 0.3416], ["H", 0.0, 0.8333, 0.3416], ["H", 1.0, 0.3333, 0.3416], ["Ga", 0.0054, 0.5071, 0.9994], ["Ga", 0.1703, 0.8386, 1.0], ["Ga", 0.0075, 0.0063, 0.999], ["Ga", 0.1765, 0.3421, 0.0005], ["Ga", 0.3372, 0.6685, 0.999], ["Ga", 0.3397, 0.1722, 0.9988], ["Ga", 0.506, 0.5037, 0.9991], ["Ga", 0.6694, 0.8444, 0.0026], ["Ga", 0.5032, 0.0022, 0.001], ["Ga", 0.6747, 0.3334, 0.9995], ["Ga", 0.8349, 0.6775, 0.0009], ["Ga", 0.8456, 0.1742, 0.9981], ["N", 0.1719, 0.6714, 0.0133], ["N", 0.3383, 0.0063, 0.0132], ["N", 0.1747, 0.1727, 0.0137], ["N", 0.342, 0.5062, 0.0141], ["N", 0.499, 0.836, 0.0148], ["N", 0.5071, 0.3359, 0.0127], ["N", 0.6669, 0.6734, 0.0138], ["N", 0.842, 0.0083, 0.0139], ["N", 0.674, 0.1667, 0.0133], ["N", 0.8367, 0.5067, 0.0126], ["N", 0.0048, 0.8399, 0.0143], ["N", 0.007, 0.3412, 0.0134], ["Ga", 0.1676, 0.6672, 0.0549], ["Ga", 0.3338, 0.0011, 0.0552], ["Ga", 0.1678, 0.1672, 0.0551], ["Ga", 0.3347, 0.5011, 0.0553], ["Ga", 0.499, 0.8331, 0.0559], ["Ga", 0.5006, 0.3334, 0.0548], ["Ga", 0.6662, 0.6669, 0.0555], ["Ga", 0.8354, 0.002, 0.0553], ["Ga", 0.6681, 0.1665, 0.0551], ["Ga", 0.834, 0.5008, 0.0549], ["Ga", 0.0009, 0.8347, 0.0555], ["Ga", 0.0007, 0.3341, 0.055], ["N", 0.0, 0.5, 0.0691], ["N", 0.1667, 0.8333, 0.0691], ["N", 0.0, 0.0, 0.0691], ["N", 0.1667, 0.3333, 0.0691], ["N", 0.3333, 0.6667, 0.0691], ["N", 0.3333, 0.1667, 0.0691], ["N", 0.5, 0.5, 0.0691], ["N", 0.6667, 0.8333, 0.0691], ["N", 0.5, 0.0, 0.0691], ["N", 0.6667, 0.3333, 0.0691], ["N", 0.8333, 0.6667, 0.0691], ["N", 0.8333, 0.1667, 0.0691], ["Ga", 0.0, 0.5, 0.1108], ["Ga", 0.1667, 0.8333, 0.1108], ["Ga", 0.0, 0.0, 0.1108], ["Ga", 0.1667, 0.3333, 0.1108], ["Ga", 0.3333, 0.6667, 0.1108], ["Ga", 0.3333, 0.1667, 0.1108], ["Ga", 0.5, 0.5, 0.1108], ["Ga", 0.6667, 0.8333, 0.1108], ["Ga", 0.5, 0.0, 0.1108], ["Ga", 0.6667, 0.3333, 0.1108], ["Ga", 0.8333, 0.6667, 0.1108], ["Ga", 0.8333, 0.1667, 0.1108], ["N", 0.1667, 0.6667, 0.1245], ["N", 0.3333, 1.0, 0.1245], ["N", 0.1667, 0.1667, 0.1245], ["N", 0.3333, 0.5, 0.1245], ["N", 0.5, 0.8333, 0.1245], ["N", 0.5, 0.3333, 0.1245], ["N", 0.6667, 0.6667, 0.1245], ["N", 0.8333, 1.0, 0.1245], ["N", 0.6667, 0.1667, 0.1245], ["N", 0.8333, 0.5, 0.1245], ["N", 0.0, 0.8333, 0.1245], ["N", 1.0, 0.3333, 0.1245], ["Ga", 0.1667, 0.6667, 0.1662], ["Ga", 0.3333, 1.0, 0.1662], ["Ga", 0.1667, 0.1667, 0.1662], ["Ga", 0.3333, 0.5, 0.1662], ["Ga", 0.5, 0.8333, 0.1662], ["Ga", 0.5, 0.3333, 0.1662], ["Ga", 0.6667, 0.6667, 0.1662], ["Ga", 0.8333, 1.0, 0.1662], ["Ga", 0.6667, 0.1667, 0.1662], ["Ga", 0.8333, 0.5, 0.1662], ["Ga", 0.0, 0.8333, 0.1662], ["Ga", 1.0, 0.3333, 0.1662], ["N", 0.0, 0.5, 0.1799], ["N", 0.1667, 0.8333, 0.1799], ["N", 0.0, 0.0, 0.1799], ["N", 0.1667, 0.3333, 0.1799], ["N", 0.3333, 0.6667, 0.1799], ["N", 0.3333, 0.1667, 0.1799], ["N", 0.5, 0.5, 0.1799], ["N", 0.6667, 0.8333, 0.1799], ["N", 0.5, 0.0, 0.1799], ["N", 0.6667, 0.3333, 0.1799], ["N", 0.8333, 0.6667, 0.1799], ["N", 0.8333, 0.1667, 0.1799], ["Ga", 0.0, 0.5, 0.2216], ["Ga", 0.1667, 0.8333, 0.2216], ["Ga", 0.0, 0.0, 0.2216], ["Ga", 0.1667, 0.3333, 0.2216], ["Ga", 0.3333, 0.6667, 0.2216], ["Ga", 0.3333, 0.1667, 0.2216], ["Ga", 0.5, 0.5, 0.2216], ["Ga", 0.6667, 0.8333, 0.2216], ["Ga", 0.5, 0.0, 0.2216], ["Ga", 0.6667, 0.3333, 0.2216], ["Ga", 0.8333, 0.6667, 0.2216], ["Ga", 0.8333, 0.1667, 0.2216], ["N", 0.1667, 0.6667, 0.2353], ["N", 0.3333, 1.0, 0.2353], ["N", 0.1667, 0.1667, 0.2353], ["N", 0.3333, 0.5, 0.2353], ["N", 0.5, 0.8333, 0.2353], ["N", 0.5, 0.3333, 0.2353], ["N", 0.6667, 0.6667, 0.2353], ["N", 0.8333, 1.0, 0.2353], ["N", 0.6667, 0.1667, 0.2353], ["N", 0.8333, 0.5, 0.2353], ["N", 0.0, 0.8333, 0.2353], ["N", 1.0, 0.3333, 0.2353], ["H", 0.3333, 1.0, 0.2571], ["H", 0.1667, 0.1667, 0.2571], ["H", 0.3333, 0.5, 0.2571], ["H", 0.5, 0.8333, 0.2571], ["H", 0.6667, 0.6667, 0.2571], ["H", 0.6667, 0.1667, 0.2571], ["H", 0.8333, 0.5, 0.2571], ["H", 0.0, 0.8333, 0.2571], ["H", 1.0, 0.3333, 0.2571], ["Ho", 0.8596, 0.8207, 0.8156], ["O", 0.4319, 0.186, 0.8216], ["O", 0.1803, 0.2838, 0.8372], ["O", 0.1125, 0.6208, 0.6853], ["Ho", 0.9393, 0.545, 0.8335], ["Ho", 0.9898, 0.0725, 0.8804], ["N", 0.0168, 0.0324, 0.9588], ["O", 0.4919, 0.9886, 0.96], ["Ti", 0.2711, 0.7257, 0.8894], ["N", 0.9105, 0.1577, 0.7523], ["O", 0.6691, 0.8974, 0.9643], ["N", 0.1677, 0.7485, 0.8541], ["O", 0.8647, 0.7348, 0.6768], ["Ti", 0.9989, 0.4913, 0.7133], ["Ho", 0.3887, 0.5195, 0.9306], ["O", 0.2686, 0.9674, 0.7558], ["O", 0.9424, 0.8609, 0.9], ["O", 0.8925, 0.0456, 0.8365], ["O", 0.1035, 0.7626, 0.635], ["Ho", 0.045, 0.3734, 0.9358], ["O", 0.0113, 0.521, 0.9593], ["O", 0.5182, 0.4907, 0.9599], ["N", 0.4291, 0.8662, 0.9065], ["N", 0.6984, 0.0814, 0.7945], ["Ti", 0.0684, 0.8313, 0.8742], ["N", 0.3395, 0.7968, 0.7937], ["N", 0.743, 0.0641, 0.6958], ["Ho", 0.6488, 0.155, 0.6628], ["O", 0.6537, 0.8037, 0.6363], ["Ho", 0.1498, 0.0703, 0.7496], ["Ho", 0.3272, 0.4752, 0.8581], ["O", 0.1524, 0.7947, 0.9065], ["O", 0.4519, 0.8231, 0.688], ["O", 0.1441, 0.0092, 0.8622], ["O", 0.2804, 0.2562, 0.7783], ["O", 0.55, 0.485, 0.6906], ["Ho", 0.5655, 0.2234, 0.8605], ["O", 0.6798, 0.3043, 0.9608], ["O", 0.3033, 0.5263, 0.7572], ["O", 0.2205, 0.539, 0.899], ["O", 0.8037, 0.1266, 0.6372], ["O", 0.3049, 0.6365, 0.6396], ["Ti", 0.2775, 0.7142, 0.8285], ["Ho", 0.8261, 0.9629, 0.6596], ["Ho", 0.3306, 0.9893, 0.932], ["O", 0.6887, 0.762, 0.8508], ["O", 0.0104, 0.3401, 0.6957], ["Ho", 0.5121, 0.3761, 0.7906], ["O", 0.5067, 0.2147, 0.6822], ["O", 0.1331, 0.2341, 0.909], ["O", 0.1631, 0.3299, 0.6404], ["O", 0.2963, 0.4978, 0.687], ["O", 0.9256, 0.6538, 0.7978], ["O", 0.6096, 0.2698, 0.7699], ["Ho", 0.1006, 0.7431, 0.768], ["O", 0.5667, 0.5282, 0.7537], ["Ti", 0.1708, 0.183, 0.9456], ["Ho", 0.7036, 0.6026, 0.8757], ["Ho", 0.283, 0.833, 0.6647], ["N", 0.5345, 0.184, 0.9067], ["Ti", 0.5323, 0.3548, 0.6593], ["O", 0.7067, 0.4392, 0.8465], ["O", 0.4733, 0.4632, 0.889], ["Ti", 0.9232, 0.1568, 0.7124], ["O", 0.9755, 0.7912, 0.7339], ["O", 0.3627, 0.2126, 0.6375], ["O", 0.9134, 0.7176, 0.8527], ["O", 0.4128, 0.5176, 0.8118], ["N", 0.0096, 0.5109, 0.7517], ["Ho", 0.1958, 0.1506, 0.669], ["Ho", 0.4993, 0.6446, 0.6656], ["O", 0.1809, 0.9454, 0.6844], ["Ti", 0.4991, 0.82, 0.9424], ["Ho", 0.9136, 0.5749, 0.6571], ["Ho", 0.4822, 0.6919, 0.7781], ["O", 0.8706, 0.2088, 0.9584], ["O", 0.3958, 0.7135, 0.8574], ["Ho", 0.4669, 0.0198, 0.776], ["O", 0.583, 0.7387, 0.9166], ["N", 0.9833, 0.0284, 0.6994], ["Ho", 0.7276, 0.6051, 0.7191], ["O", 0.7874, 0.538, 0.9108], ["O", 0.1668, 0.8446, 0.9612], ["Ti", 0.797, 0.1388, 0.8278], ["N", 0.3617, 0.6716, 0.9585], ["O", 0.0198, 0.0168, 0.6376], ["N", 0.1975, 0.3531, 0.9602], ["N", 0.6942, 0.3727, 0.6408], ["Ho", 0.6775, 0.1335, 0.9342], ["O", 0.8873, 0.3269, 0.817], ["O", 0.7946, 0.0305, 0.9036], ["Ho", 0.1881, 0.3955, 0.7924], ["Ho", 0.8215, 0.3096, 0.7715], ["Ti", 0.1606, 0.4713, 0.6607], ["Ho", 0.3716, 0.4319, 0.7247], ["Ho", 0.612, 0.8753, 0.8761], ["O", 0.0127, 0.4677, 0.6367], ["Ho", 0.2114, 0.1193, 0.8208], ["O", 0.6594, 0.0894, 0.8543], ["O", 0.1532, 0.5306, 0.823], ["O", 0.4709, 0.9882, 0.6386], ["Ti", 0.5996, 0.8915, 0.7111], ["Ti", 0.0042, 0.8687, 0.6982], ["O", 0.6544, 0.763, 0.7035], ["Ho", 0.8169, 0.8733, 0.9375], ["O", 0.5069, 0.4964, 0.6362], ["O", 0.3341, 0.1716, 0.9567], ["N", 0.5719, 0.9109, 0.7498], ["O", 0.0549, 0.9644, 0.7927], ["Ho", 0.9769, 0.6758, 0.9387], ["O", 0.8363, 0.4853, 0.7018], ["O", 0.7234, 0.8224, 0.7826], ["Ho", 0.5901, 0.3793, 0.9316], ["O", 0.8342, 0.7125, 0.9623], ["O", 0.2471, 0.2216, 0.7144], ["Ti", 0.7478, 0.9901, 0.7682]]}, "structure_after_r2scan": {"lattice_angstrom": [[9.567, 5.524, 0.0], [-9.567, 5.524, 0.0], [0.0, 0.0, 46.87]], "sites_fractional": [["Ga", 0.0058, 0.4934, 0.5987], ["Ga", 0.1563, 0.8221, 0.5992], ["Ga", 0.0028, 0.0023, 0.5996], ["Ga", 0.1642, 0.3281, 0.6005], ["Ga", 0.329, 0.6605, 0.6003], ["Ga", 0.3374, 0.1697, 0.6], ["Ga", 0.4971, 0.494, 0.5988], ["Ga", 0.6618, 0.8285, 0.5987], ["Ga", 0.4932, 0.9958, 0.6004], ["Ga", 0.6693, 0.3369, 0.6012], ["Ga", 0.8316, 0.6664, 0.5901], ["Ga", 0.8285, 0.1596, 0.5997], ["N", 0.1669, 0.6617, 0.5845], ["N", 0.3251, 0.995, 0.5865], ["N", 0.1694, 0.1671, 0.5856], ["N", 0.33, 0.4958, 0.5859], ["N", 0.4948, 0.8292, 0.5861], ["N", 0.5036, 0.3324, 0.5846], ["N", 0.6624, 0.6624, 0.5841], ["N", 0.8315, 0.9941, 0.5852], ["N", 0.6625, 0.1653, 0.5863], ["N", 0.8392, 0.5007, 0.5855], ["N", 0.9984, 0.8349, 0.5842], ["N", 0.9973, 0.3243, 0.5852], ["Ga", 0.1674, 0.6661, 0.5433], ["Ga", 0.3326, 1.0, 0.5443], ["Ga", 0.1678, 0.1677, 0.5439], ["Ga", 0.3321, 0.4994, 0.544], ["Ga", 0.4985, 0.8329, 0.544], ["Ga", 0.5005, 0.3329, 0.5436], ["Ga", 0.6638, 0.6662, 0.5422], ["Ga", 0.8334, 0.9996, 0.5438], ["Ga", 0.6658, 0.1663, 0.5443], ["Ga", 0.8339, 0.4974, 0.5428], ["Ga", 0.0023, 0.8363, 0.5424], ["Ga", 0.9999, 0.3313, 0.5436], ["N", 0.0, 0.5, 0.5296], ["N", 0.1667, 0.8333, 0.5296], ["N", 0.0, 0.0, 0.5296], ["N", 0.1667, 0.3333, 0.5296], ["N", 0.3333, 0.6667, 0.5296], ["N", 0.3333, 0.1667, 0.5296], ["N", 0.5, 0.5, 0.5296], ["N", 0.6667, 0.8333, 0.5296], ["N", 0.5, 0.0, 0.5296], ["N", 0.6667, 0.3333, 0.5296], ["N", 0.8333, 0.6667, 0.5296], ["N", 0.8333, 0.1667, 0.5296], ["Ga", 0.0, 0.5, 0.4878], ["Ga", 0.1667, 0.8333, 0.4878], ["Ga", 0.0, 0.0, 0.4878], ["Ga", 0.1667, 0.3333, 0.4878], ["Ga", 0.3333, 0.6667, 0.4878], ["Ga", 0.3333, 0.1667, 0.4878], ["Ga", 0.5, 0.5, 0.4878], ["Ga", 0.6667, 0.8333, 0.4878], ["Ga", 0.5, 0.0, 0.4878], ["Ga", 0.6667, 0.3333, 0.4878], ["Ga", 0.8333, 0.6667, 0.4878], ["Ga", 0.8333, 0.1667, 0.4878], ["N", 0.1667, 0.6667, 0.4741], ["N", 0.3333, 1.0, 0.4741], ["N", 0.1667, 0.1667, 0.4741], ["N", 0.3333, 0.5, 0.4741], ["N", 0.5, 0.8333, 0.4741], ["N", 0.5, 0.3333, 0.4741], ["N", 0.6667, 0.6667, 0.4741], ["N", 0.8333, 1.0, 0.4741], ["N", 0.6667, 0.1667, 0.4741], ["N", 0.8333, 0.5, 0.4741], ["N", 0.0, 0.8333, 0.4741], ["N", 1.0, 0.3333, 0.4741], ["Ga", 0.1667, 0.6667, 0.4324], ["Ga", 0.3333, 1.0, 0.4324], ["Ga", 0.1667, 0.1667, 0.4324], ["Ga", 0.3333, 0.5, 0.4324], ["Ga", 0.5, 0.8333, 0.4324], ["Ga", 0.5, 0.3333, 0.4324], ["Ga", 0.6667, 0.6667, 0.4324], ["Ga", 0.8333, 1.0, 0.4324], ["Ga", 0.6667, 0.1667, 0.4324], ["Ga", 0.8333, 0.5, 0.4324], ["Ga", 0.0, 0.8333, 0.4324], ["Ga", 1.0, 0.3333, 0.4324], ["N", 0.0, 0.5, 0.4187], ["N", 0.1667, 0.8333, 0.4187], ["N", 0.0, 0.0, 0.4187], ["N", 0.1667, 0.3333, 0.4187], ["N", 0.3333, 0.6667, 0.4187], ["N", 0.3333, 0.1667, 0.4187], ["N", 0.5, 0.5, 0.4187], ["N", 0.6667, 0.8333, 0.4187], ["N", 0.5, 0.0, 0.4187], ["N", 0.6667, 0.3333, 0.4187], ["N", 0.8333, 0.6667, 0.4187], ["N", 0.8333, 0.1667, 0.4187], ["Ga", 0.0, 0.5, 0.377], ["Ga", 0.1667, 0.8333, 0.377], ["Ga", 0.0, 0.0, 0.377], ["Ga", 0.1667, 0.3333, 0.377], ["Ga", 0.3333, 0.6667, 0.377], ["Ga", 0.3333, 0.1667, 0.377], ["Ga", 0.5, 0.5, 0.377], ["Ga", 0.6667, 0.8333, 0.377], ["Ga", 0.5, 0.0, 0.377], ["Ga", 0.6667, 0.3333, 0.377], ["Ga", 0.8333, 0.6667, 0.377], ["Ga", 0.8333, 0.1667, 0.377], ["N", 0.1667, 0.6667, 0.3633], ["N", 0.3333, 1.0, 0.3633], ["N", 0.1667, 0.1667, 0.3633], ["N", 0.3333, 0.5, 0.3633], ["N", 0.5, 0.8333, 0.3633], ["N", 0.5, 0.3333, 0.3633], ["N", 0.6667, 0.6667, 0.3633], ["N", 0.8333, 1.0, 0.3633], ["N", 0.6667, 0.1667, 0.3633], ["N", 0.8333, 0.5, 0.3633], ["N", 0.0, 0.8333, 0.3633], ["N", 1.0, 0.3333, 0.3633], ["H", 0.3333, 1.0, 0.3416], ["H", 0.1667, 0.1667, 0.3416], ["H", 0.3333, 0.5, 0.3416], ["H", 0.5, 0.8333, 0.3416], ["H", 0.6667, 0.6667, 0.3416], ["H", 0.6667, 0.1667, 0.3416], ["H", 0.8333, 0.5, 0.3416], ["H", 0.0, 0.8333, 0.3416], ["H", 1.0, 0.3333, 0.3416], ["Ga", 0.0028, 0.5047, 0.9985], ["Ga", 0.1659, 0.8351, 0.9996], ["Ga", 0.0035, 0.0047, 0.9993], ["Ga", 0.1732, 0.3397, 0.9999], ["Ga", 0.3355, 0.6671, 0.9994], ["Ga", 0.3358, 0.1691, 0.9985], ["Ga", 0.5029, 0.5007, 0.9992], ["Ga", 0.6681, 0.8428, 0.0025], ["Ga", 0.5006, 0.0006, 0.001], ["Ga", 0.6707, 0.3314, 0.9989], ["Ga", 0.833, 0.6752, 0.0004], ["Ga", 0.8411, 0.1718, 0.9977], ["N", 0.1689, 0.6688, 0.013], ["N", 0.3348, 0.0032, 0.0129], ["N", 0.1724, 0.1713, 0.0135], ["N", 0.339, 0.5034, 0.014], ["N", 0.498, 0.8353, 0.0148], ["N", 0.5038, 0.333, 0.0127], ["N", 0.6651, 0.6712, 0.0135], ["N", 0.839, 0.0074, 0.0141], ["N", 0.6711, 0.1657, 0.013], ["N", 0.8343, 0.5042, 0.0121], ["N", 0.002, 0.838, 0.0141], ["N", 0.0039, 0.3389, 0.0129], ["Ga", 0.167, 0.6667, 0.0548], ["Ga", 0.3332, 0.0007, 0.055], ["Ga", 0.1676, 0.1672, 0.055], ["Ga", 0.3342, 0.5005, 0.0552], ["Ga", 0.499, 0.8332, 0.0559], ["Ga", 0.5002, 0.3329, 0.0547], ["Ga", 0.666, 0.6668, 0.0553], ["Ga", 0.835, 0.0021, 0.0554], ["Ga", 0.6679, 0.1665, 0.0549], ["Ga", 0.8337, 0.5006, 0.0546], ["Ga", 0.0005, 0.8344, 0.0553], ["Ga", 0.0004, 0.334, 0.0547], ["N", 0.0, 0.5, 0.0691], ["N", 0.1667, 0.8333, 0.0691], ["N", 0.0, 0.0, 0.0691], ["N", 0.1667, 0.3333, 0.0691], ["N", 0.3333, 0.6667, 0.0691], ["N", 0.3333, 0.1667, 0.0691], ["N", 0.5, 0.5, 0.0691], ["N", 0.6667, 0.8333, 0.0691], ["N", 0.5, 0.0, 0.0691], ["N", 0.6667, 0.3333, 0.0691], ["N", 0.8333, 0.6667, 0.0691], ["N", 0.8333, 0.1667, 0.0691], ["Ga", 0.0, 0.5, 0.1108], ["Ga", 0.1667, 0.8333, 0.1108], ["Ga", 0.0, 0.0, 0.1108], ["Ga", 0.1667, 0.3333, 0.1108], ["Ga", 0.3333, 0.6667, 0.1108], ["Ga", 0.3333, 0.1667, 0.1108], ["Ga", 0.5, 0.5, 0.1108], ["Ga", 0.6667, 0.8333, 0.1108], ["Ga", 0.5, 0.0, 0.1108], ["Ga", 0.6667, 0.3333, 0.1108], ["Ga", 0.8333, 0.6667, 0.1108], ["Ga", 0.8333, 0.1667, 0.1108], ["N", 0.1667, 0.6667, 0.1245], ["N", 0.3333, 1.0, 0.1245], ["N", 0.1667, 0.1667, 0.1245], ["N", 0.3333, 0.5, 0.1245], ["N", 0.5, 0.8333, 0.1245], ["N", 0.5, 0.3333, 0.1245], ["N", 0.6667, 0.6667, 0.1245], ["N", 0.8333, 1.0, 0.1245], ["N", 0.6667, 0.1667, 0.1245], ["N", 0.8333, 0.5, 0.1245], ["N", 0.0, 0.8333, 0.1245], ["N", 1.0, 0.3333, 0.1245], ["Ga", 0.1667, 0.6667, 0.1662], ["Ga", 0.3333, 1.0, 0.1662], ["Ga", 0.1667, 0.1667, 0.1662], ["Ga", 0.3333, 0.5, 0.1662], ["Ga", 0.5, 0.8333, 0.1662], ["Ga", 0.5, 0.3333, 0.1662], ["Ga", 0.6667, 0.6667, 0.1662], ["Ga", 0.8333, 1.0, 0.1662], ["Ga", 0.6667, 0.1667, 0.1662], ["Ga", 0.8333, 0.5, 0.1662], ["Ga", 0.0, 0.8333, 0.1662], ["Ga", 1.0, 0.3333, 0.1662], ["N", 0.0, 0.5, 0.1799], ["N", 0.1667, 0.8333, 0.1799], ["N", 0.0, 0.0, 0.1799], ["N", 0.1667, 0.3333, 0.1799], ["N", 0.3333, 0.6667, 0.1799], ["N", 0.3333, 0.1667, 0.1799], ["N", 0.5, 0.5, 0.1799], ["N", 0.6667, 0.8333, 0.1799], ["N", 0.5, 0.0, 0.1799], ["N", 0.6667, 0.3333, 0.1799], ["N", 0.8333, 0.6667, 0.1799], ["N", 0.8333, 0.1667, 0.1799], ["Ga", 0.0, 0.5, 0.2216], ["Ga", 0.1667, 0.8333, 0.2216], ["Ga", 0.0, 0.0, 0.2216], ["Ga", 0.1667, 0.3333, 0.2216], ["Ga", 0.3333, 0.6667, 0.2216], ["Ga", 0.3333, 0.1667, 0.2216], ["Ga", 0.5, 0.5, 0.2216], ["Ga", 0.6667, 0.8333, 0.2216], ["Ga", 0.5, 0.0, 0.2216], ["Ga", 0.6667, 0.3333, 0.2216], ["Ga", 0.8333, 0.6667, 0.2216], ["Ga", 0.8333, 0.1667, 0.2216], ["N", 0.1667, 0.6667, 0.2353], ["N", 0.3333, 1.0, 0.2353], ["N", 0.1667, 0.1667, 0.2353], ["N", 0.3333, 0.5, 0.2353], ["N", 0.5, 0.8333, 0.2353], ["N", 0.5, 0.3333, 0.2353], ["N", 0.6667, 0.6667, 0.2353], ["N", 0.8333, 1.0, 0.2353], ["N", 0.6667, 0.1667, 0.2353], ["N", 0.8333, 0.5, 0.2353], ["N", 0.0, 0.8333, 0.2353], ["N", 1.0, 0.3333, 0.2353], ["H", 0.3333, 1.0, 0.2571], ["H", 0.1667, 0.1667, 0.2571], ["H", 0.3333, 0.5, 0.2571], ["H", 0.5, 0.8333, 0.2571], ["H", 0.6667, 0.6667, 0.2571], ["H", 0.6667, 0.1667, 0.2571], ["H", 0.8333, 0.5, 0.2571], ["H", 0.0, 0.8333, 0.2571], ["H", 1.0, 0.3333, 0.2571], ["Ho", 0.8739, 0.8336, 0.8183], ["O", 0.4204, 0.1342, 0.8197], ["O", 0.1921, 0.2687, 0.8373], ["O", 0.1105, 0.6244, 0.6869], ["Ho", 0.9645, 0.5517, 0.8309], ["Ho", 0.9824, 0.0563, 0.8795], ["N", 0.0068, 0.0303, 0.9594], ["O", 0.4888, 0.9861, 0.9599], ["Ti", 0.2725, 0.7198, 0.8896], ["N", 0.899, 0.1527, 0.7523], ["O", 0.6707, 0.893, 0.9642], ["N", 0.1757, 0.7477, 0.8531], ["O", 0.8644, 0.7325, 0.6779], ["Ti", 0.9934, 0.4907, 0.7142], ["Ho", 0.3829, 0.518, 0.9311], ["O", 0.2614, 0.9738, 0.7641], ["O", 0.9679, 0.8698, 0.9022], ["O", 0.8814, 0.0495, 0.8383], ["O", 0.1019, 0.7616, 0.6358], ["Ho", 0.0352, 0.3619, 0.935], ["O", 0.0052, 0.5136, 0.9582], ["O", 0.5073, 0.4813, 0.9601], ["N", 0.4281, 0.862, 0.9071], ["N", 0.6928, 0.0758, 0.7964], ["Ti", 0.0573, 0.81, 0.8729], ["N", 0.3393, 0.7844, 0.7936], ["N", 0.738, 0.0608, 0.6961], ["Ho", 0.6472, 0.1529, 0.6632], ["O", 0.6505, 0.8016, 0.6374], ["Ho", 0.1418, 0.0657, 0.7493], ["Ho", 0.3111, 0.4611, 0.8599], ["O", 0.1487, 0.7796, 0.9057], ["O", 0.4429, 0.8179, 0.6903], ["O", 0.0765, 0.957, 0.8506], ["O", 0.2916, 0.2558, 0.779], ["O", 0.5491, 0.4849, 0.6917], ["Ho", 0.5472, 0.2041, 0.8592], ["O", 0.6656, 0.2978, 0.96], ["O", 0.3058, 0.5171, 0.7577], ["O", 0.2138, 0.5294, 0.8992], ["O", 0.8015, 0.1241, 0.6377], ["O", 0.3064, 0.6376, 0.641], ["Ti", 0.2864, 0.7048, 0.8286], ["Ho", 0.8222, 0.9615, 0.6604], ["Ho", 0.3222, 0.9767, 0.9319], ["O", 0.7135, 0.7688, 0.8553], ["O", 0.0052, 0.3403, 0.6964], ["Ho", 0.5225, 0.3742, 0.7934], ["O", 0.5117, 0.2173, 0.6834], ["O", 0.1207, 0.2207, 0.9081], ["O", 0.1627, 0.3293, 0.6412], ["O", 0.2945, 0.4925, 0.6881], ["O", 0.9623, 0.6917, 0.8005], ["O", 0.6105, 0.2657, 0.772], ["Ho", 0.1112, 0.7436, 0.7674], ["O", 0.5724, 0.5265, 0.7555], ["Ti", 0.1609, 0.174, 0.9447], ["Ho", 0.6789, 0.5729, 0.8727], ["Ho", 0.2819, 0.8321, 0.6652], ["N", 0.5156, 0.1736, 0.906], ["Ti", 0.5317, 0.3524, 0.6599], ["O", 0.6424, 0.416, 0.8391], ["O", 0.4581, 0.4565, 0.8905], ["Ti", 0.917, 0.1553, 0.713], ["O", 0.995, 0.8076, 0.7345], ["O", 0.3608, 0.2104, 0.6387], ["O", 0.9006, 0.6687, 0.8579], ["O", 0.4083, 0.5212, 0.8136], ["N", 0.9978, 0.5086, 0.7527], ["Ho", 0.1916, 0.1542, 0.6694], ["Ho", 0.4971, 0.6427, 0.667], ["O", 0.185, 0.9515, 0.6838], ["Ti", 0.4997, 0.8175, 0.9428], ["Ho", 0.9144, 0.5755, 0.6582], ["Ho", 0.4867, 0.6852, 0.7779], ["O", 0.8585, 0.2056, 0.958], ["O", 0.3993, 0.7041, 0.859], ["Ho", 0.4636, 0.0219, 0.7819], ["O", 0.5792, 0.7342, 0.9174], ["N", 0.9812, 0.0276, 0.7002], ["Ho", 0.7263, 0.6067, 0.7188], ["O", 0.7666, 0.5283, 0.9102], ["O", 0.1569, 0.8339, 0.9607], ["Ti", 0.7878, 0.1394, 0.8298], ["N", 0.3615, 0.6711, 0.9593], ["O", 0.0162, 0.017, 0.6387], ["N", 0.1895, 0.3471, 0.9594], ["N", 0.6937, 0.3707, 0.6415], ["Ho", 0.6664, 0.1312, 0.9335], ["O", 0.8728, 0.3282, 0.8183], ["O", 0.7944, 0.0181, 0.9039], ["Ho", 0.2024, 0.3904, 0.7938], ["Ho", 0.8186, 0.3006, 0.7723], ["Ti", 0.1608, 0.4703, 0.6618], ["Ho", 0.3758, 0.4258, 0.7257], ["Ho", 0.6136, 0.8695, 0.8772], ["O", 0.0142, 0.47, 0.6377], ["Ho", 0.2092, 0.1033, 0.817], ["O", 0.6522, 0.0839, 0.8572], ["O", 0.1529, 0.5176, 0.8249], ["O", 0.4694, 0.9874, 0.6395], ["Ti", 0.5959, 0.889, 0.7123], ["Ti", 0.0082, 0.8715, 0.6979], ["O", 0.6529, 0.7617, 0.704], ["Ho", 0.8144, 0.8663, 0.9365], ["O", 0.5038, 0.4957, 0.6374], ["O", 0.3221, 0.1596, 0.9567], ["N", 0.5758, 0.902, 0.7517], ["O", 0.0293, 0.9957, 0.7902], ["Ho", 0.9698, 0.667, 0.9371], ["O", 0.8331, 0.4881, 0.7019], ["O", 0.7206, 0.817, 0.7875], ["Ho", 0.5736, 0.3697, 0.9306], ["O", 0.8336, 0.7078, 0.9617], ["O", 0.2451, 0.2194, 0.7147], ["Ti", 0.7472, 0.9837, 0.771]]}, "definitions": "The barrier for holes is the channel's valence edge less the insulator's, and that for electrons is the insulator's conduction edge less the channel's. By our own rule, the glass's valence edge passes over one filled level for every 20 anions, which in oxides usually puts it 0.2 to 0.7 eV under the highest, and with nitrogen can put it further. Its conduction edge passes over up to as many empty levels that are spread over fewer than ten atoms.", "run_times": ["r²SCAN and HSE06 on the channel's crystal in our DFT code (4 atoms): 11 s on 16 vCPUs (Intel Xeon).", "melt, quench and vibrations of the glass with PET-MAD, 6 runs (100 atoms): 1,833 to 1,997 s each on 4 vCPUs (AMD EPYC).", "r²SCAN relaxation of the glass in our DFT code, 6 runs (100 atoms): 248 to 917 s each on 16 vCPUs (AMD EPYC, Intel Xeon).", "levels of the glass in our DFT code, once with HSE06 and twice with dielectric-dependent PBE0, 6 runs (100 atoms): 270 to 608 s each on 16 vCPUs (AMD EPYC, Intel Xeon).", "melt and quench of the insulator on the channel with PET-MAD, 10 runs (284 atoms): 1,240 to 1,895 s each on 16 vCPUs (AMD EPYC).", "r²SCAN relaxation of the stack in our DFT code, 10 runs (374 atoms): 400 to 1,281 s each on 16 vCPUs (AMD EPYC, Intel Xeon)."]}